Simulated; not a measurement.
{"formula": "PdAu6In2", "space_group": "C2/m", "property": "relaxed structure and formation energy", "method": {"name": "r²SCAN", "program": "dft", "known_error": "On alloys and other crystals with few anions or none in our tests, it missed measured formation enthalpies by 0.05 eV per atom and volumes by 1.5% on average. Its competing phases and elements may have used any of our builds. Put on one zero, their energies agreed within 0.13 meV per atom in nine of ten, but about one magnetic run in fifty ended in another state."}, "notes": ["A learned potential took the relaxation's first steps, and DFT finished it. No distortion of lower symmetry was looked for, except any that an order of spins or orbitals brings, so the crystal may be unstable against one.", "The values with spin–orbit coupling rest on a further run, with no atom moved. All the others leave it out.", "The hull is built from a list of measured and predicted phases of these elements, in the same method. Most of those were relaxed by a learned potential and then loosely by DFT, which in a few left the potential's cell as it was.", "In our tests the cohesive energies of 22 transition metals missed by 0.4 eV per atom on average, and a compound carries its elements' errors in proportion.", "The states at the Fermi level are averaged over about 0.1 eV.", "A label such as Au1 counts that element's sites, in the structure's order.", "The formation energy is relative to fcc Pd (ferromagnetic in r²SCAN, unlike the real metal; the moments lower that metal by about 10 meV per Pd atom), fcc Au and tetragonal In."], "structure": {"cell": {"a": 12.855, "b": 4.035, "c": 6.559, "beta": 108.39}, "sites": [["Pd", "2a", 0, 0, 0], ["Au", "4i", 0.1055, 0, 0.6656], ["Au", "4i", 0.2216, 0, 0.3342], ["Au", "4i", 0.3305, 0, 0.0006], ["In", "4i", 0.4423, 0, 0.6866]], "relaxed_in": "r²SCAN", "before_relaxation": {"source": "a calculated one from the Alexandria database", "space_group": "C2/m", "cell": {"a": 12.993, "b": 4.027, "c": 6.689, "beta": 108.08}, "sites": [["Pd", "2a", 0, 0, 0], ["Au", "4i", 0.1061, 0, 0.6649], ["Au", "4i", 0.2224, 0, 0.334], ["Au", "4i", 0.3306, 0, 0.0003], ["In", "4i", 0.4429, 0, 0.6867]]}}, "values": {"formation_energy_eV_per_atom": -0.187, "energy_above_hull_meV_per_atom": 15, "cohesive_energy_eV_per_atom": 3.46, "band_gap_eV": 0.0, "states_at_fermi_level_per_eV_per_atom": 0.28, "unenhanced_sommerfeld_coefficient_mJ_per_K2_per_mol_of_atoms": 0.66, "density_g_per_cm3": 15.61, "volume_Å3_per_atom": 17.94, "magnetic_order": "none", "formation_energy_with_spin_orbit_eV_per_atom": -0.186, "band_gap_with_spin_orbit_eV": 0.0, "states_at_fermi_level_with_spin_orbit_per_eV_per_atom": 0.29, "dimensions_of_bonding": 3, "is_polar": false, "nearest_neighbours_Å": {"Pd–In": 2.81, "Au–In": 2.86, "Au–Au": 2.89}, "neighbours": {"Pd": "4 In at 2.81 Å and 8 Au (2 at 2.92, 4 at 2.97 and 2 at 3.00 Å) [cuboctahedron]", "Au1": "7 Au at 2.89 to 3.03 Å, 1 Pd at 2.92 Å and 4 In (2 at 2.95 and 2 at 2.98 Å) [cuboctahedron]", "Au2": "8 Au at 2.89 to 3.00 Å, 3 In (2 at 2.89 and 1 at 3.04 Å) and 1 Pd at 3.00 Å [cuboctahedron]", "Au3": "2 In at 2.86 and 2.99 Å, 8 Au at 2.89 to 3.03 Å and 2 Pd at 2.97 Å [cuboctahedron]", "In": "2 Pd at 2.81 Å, 9 Au at 2.86 to 3.04 Å and 1 In at 3.24 Å [cuboctahedron]"}, "lowest_mixture_of_other_formulas": [{"formula": "PdAu3In", "space_group": "Cmcm", "share_of_atoms": 0.556, "formation_energy_eV_per_atom": -0.251, "structure_is_from": "Alexandria"}, {"formula": "Au10In3", "space_group": "P6_3/m", "share_of_atoms": 0.413, "formation_energy_eV_per_atom": -0.131, "structure_is_from": "the Materials Project"}, {"formula": "AuIn", "space_group": "Cmcm", "share_of_atoms": 0.032, "formation_energy_eV_per_atom": -0.28, "structure_is_from": "our own calculations"}], "energy_above_that_mixture_meV_per_atom": 15}, "notes_on_the_results": {"notes": ["Another structure of this formula, one from Alexandria in space group C2/m too but with its atoms arranged differently, lies 11 meV per atom below the crystal. That structure has a formation energy of −0.198 eV per atom and 17.9 Å³ per atom, and is listed with 9 atoms in its primitive cell. On its own mesh of k-points, that structure's gap is zero in r²SCAN.", "No lower state came from starting with parallel spins."]}, "run_times": {"relaxation_and_ground_state": ["The learned potential PET-MAD, first guess at the structure, which DFT may not use (9 atoms): 15 s on 4 vCPUs (AMD EPYC).", "r²SCAN single point, 2 runs (9 atoms): 16 s (200 k-points, light settings) and 22 s (60 k-points, spin-polarised) on 4 vCPUs (Intel Xeon).", "r²SCAN single point, 3 runs (9 atoms): from 7 s (200 k-points, spin-polarised, light settings) to 9 s (560 k-points) on 16 vCPUs (AMD EPYC), summing to 24 s.", "r²SCAN relaxation, 2 runs (9 atoms): 15 s (270 k-points, 11 steps) and 26 s (560 k-points, 14 steps) on 16 vCPUs (AMD EPYC).", "r²SCAN single point with band energies (9 atoms, 288 k-points, bands at 348 k-points): 11 s on 16 vCPUs (AMD EPYC).", "r²SCAN single point with density of states (9 atoms, 135 k-points, 1,080-point k-mesh for the density of states): 6 s on 16 vCPUs (AMD EPYC).", "r²SCAN+SOC single point with density of states (9 atoms, 135 k-points, 1,080-point k-mesh for the density of states): 33 s on 16 vCPUs (AMD EPYC).", "Together these used 34 vCPU-minutes."]}}